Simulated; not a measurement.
{"material": "amorphous Ta₂O₅", "defect": "Bi in place of Ta", "method": "These results are calculated by density functional theory, in the hybrid HSE06 unless a key names another functional. The film is modelled by 6 periodic cells, with no surface, which were chosen from 8 for a low energy and a wide gap. First the learned potential PET-MAD-S 1.6 quenched them from the melt at about 70 K/ps, with springs to keep hot anions from pairing. r²SCAN then aged each by keeping whichever of over 100 local disturbances lowered it, and r²SCAN+rVV10 relaxed it to zero stress. Plain r²SCAN then relaxed its atoms once more. Each site is a random Ta atom of a cell. The film only relaxes about the defect, and isn't melted or annealed with it, so an impurity that was there during growth may be bonded otherwise. Our plane-wave PAW DFT code relaxed each charge at fixed volume and spin, first in r²SCAN (500 eV) from distorted starts and from the neighbouring charges' structures, and then in HSE06 (450 eV) from the best of those, at Γ. Spin–orbit coupling and zero-point motion are left out. Charged cells have Kumagai and Oba's correction, and vertical levels that of Gake et al., both in our own code, with the film's dielectric constants from perturbation theory in r²SCAN, at Γ in one to three of its cells. A carrier that is trapped away from the defect gets a point charge of its own, even in a neutral cell. Where such a neutral has one pair and no spin, the defect's point charge is shifted by the dipole of the ions' moves. With a distant carrier the correction is rough, and can be off by more than the error stated below.", "known_error": "In our tests, mostly on vacancies, H and main-group guests in oxides and nitrides, a site's thermodynamic level in HSE06 moved by 0.05 eV in VASP at the same structures (root mean square), by 0.2 in a cell four times as large, and by 0.2 with 60% more starts, which moved a mean of six sites by 0.1. Most hardly moved, and a few by 1 eV or more. Those starts moved HSE06's vertical levels by 0.4 eV, and formation energies in both HSE06 and r²SCAN by 0.2, apart from two sites in Si₃N₄. Where we compared them, HSE06's gaps of such cells lay from about 1.5 eV under measured ones (SiO₂ and AlN) to about 1 over (Nb₂O₅), so whether a level near an edge is in a real film's gap isn't settled.", "check_against_measurements": "In HSE06, eleven vertical levels in amorphous oxides were 0.9 eV from measured absorption, photoemission and detrapping energies (root mean square), which misses our bar of 0.6, though an absorption also has the attraction that these leave out. The error in a change was 1.2 eV, against 2.1 for predicting none. HSE06's thermodynamic levels in two silicate glasses failed against redox potentials in melts: under 80% of pairs were in order, and changes were worse than predicting none. A melt compensates each charge and these cells don't, and the errors follow the defect's charge, by about 1 eV for each unit.", "definitions": "A level is the Fermi level at which two relaxed charges are equal in energy, whatever barrier lies between them. A vertical level keeps the atoms of its first charge, and has no attraction between electron and hole. Each method's edges are its own highest filled and lowest empty levels of the same cell with nothing added. They can be tail states, and they and the film's own traps can lie on the miscoordinated atoms that a fast quench leaves. U is the level at which a charge gains an electron less that at which it loses one. It is given only at sites where every carrier is on or beside the defect, and the spin on the Bi changes in both steps with no bond between anions made or broken, so its mean needn't be the difference of the mean levels. A carrier counts as spread if under about half of it lies in a sphere of 15 atoms' volume. So small a cell can't hold a shallow, hydrogen-like state. A state with no unpaired electron is spin-restricted. Some vertical levels' final states were also tried with two unpaired electrons, of parallel or opposed spins, and the lowest that is on or beside the defect counts. Each method has its own state of each charge, which is the lowest that it found before any correction, except that one with a spread carrier has to be 0.7 eV lower to count, and one with a carrier trapped elsewhere 0.5 eV. Charges that weren't tried can be lower, as the film itself can trap further carriers. A bond is any contact within 0.45 Å of the covalent radii's sum that no third atom bridges at over 80°. But two cations, or two anions, that have two N or O neighbours in common count as bonded only if they share a filled orbital near the gap. Formation energies have the Fermi level at the method's own valence edge, and exchange atoms with rhombohedral Bi and bcc Ta. They leave out what the glass itself gained, where undoing the defect shows a gain. If the Bi held all the change, its formal valence would be the charge plus 5.", "charges_tried": ["+1", "0", "−1", "−2", "−3"], "sites": 6, "levels": [{"charges": "+1/0", "above_valence_edge_in_hse06_ev": null, "below_conduction_edge_in_hse06_ev": null, "above_valence_edge_by_site_in_hse06_ev": [null, null, 0.91, null, 2.14, null], "above_valence_edge_where_all_carriers_are_on_or_beside_the_defect_in_hse06_ev": null, "above_valence_edge_in_r2scan_ev": null, "notes_on_hse06": ["At 3 of the 6 sites there is no value, as at charge 0 two holes may do better in the bond that they make in the cell with nothing added, which the search didn't settle.", "At 1 of the 6 sites there is no value, as at charge +1 and 0 two holes may do better in the bond that they make in the cell with nothing added, which the search didn't settle.", "At 1 of the 6 sites the spin changes on the atoms beside the Bi, and hardly on the Bi itself.", "At 1 of the 6 sites a carrier lies mainly on the film's atoms beyond the defect's first neighbours at charge +1, in a trap that the film has anyway or that the defect made."]}, {"charges": "0/−1", "above_valence_edge_in_hse06_ev": null, "below_conduction_edge_in_hse06_ev": null, "above_valence_edge_by_site_in_hse06_ev": [null, null, 2.19, null, 2.82, null], "above_valence_edge_where_all_carriers_are_on_or_beside_the_defect_in_hse06_ev": null, "above_valence_edge_in_r2scan_ev": null, "notes_on_hse06": ["At 4 of the 6 sites there is no value, as at charge 0 two holes may do better in the bond that they make in the cell with nothing added, which the search didn't settle.", "At 1 of the 6 sites a carrier lies mainly on the film's atoms beyond the defect's first neighbours at charge −1, in a trap that the film has anyway or that the defect made.", "At 1 of the 6 sites the spin changes on the atoms beside the Bi, and hardly on the Bi itself."]}, {"charges": "−1/−2", "above_valence_edge_in_hse06_ev": {"mean": 1.36, "standard_deviation": 0.14, "sites": 6}, "below_conduction_edge_in_hse06_ev": {"mean": 3.52, "standard_deviation": 0.13, "sites": 6}, "above_valence_edge_by_site_in_hse06_ev": [1.23, 1.31, 1.18, 1.41, 1.52, 1.52], "above_valence_edge_where_all_carriers_are_on_or_beside_the_defect_in_hse06_ev": {"mean": 1.4, "standard_deviation": 0.13, "sites": 5}, "above_valence_edge_in_r2scan_ev": {"mean": 0.68, "standard_deviation": 0.07, "sites": 6}, "notes_on_hse06": ["At 3 of the 6 sites the spin changes on the atoms beside the Bi, and hardly on the Bi itself.", "At 1 of the 6 sites a carrier lies mainly on the film's atoms beyond the defect's first neighbours at charge −1, in a trap that the film has anyway or that the defect made."]}, {"charges": "−2/−3", "above_valence_edge_in_hse06_ev": {"mean": 4.88, "standard_deviation": 0.2, "sites": 6}, "below_conduction_edge_in_hse06_ev": {"mean": 0.0, "standard_deviation": 0.21, "sites": 6}, "above_valence_edge_by_site_in_hse06_ev": [5.04, 4.63, 4.94, 4.91, 5.1, 4.65], "above_valence_edge_where_all_carriers_are_on_or_beside_the_defect_in_hse06_ev": {"mean": 4.94, "standard_deviation": 0.2, "sites": 4}, "above_valence_edge_in_r2scan_ev": {"mean": 3.98, "standard_deviation": 0.14, "sites": 6}, "notes_on_hse06": ["At 3 of the 6 sites it lies above the conduction edge, so charge −3 is at best metastable.", "At 2 of the 6 sites a carrier lies mainly on the film's atoms beyond the defect's first neighbours at charge −3, in a trap that the film has anyway or that the defect made."]}, {"charges": "+1/−1", "above_valence_edge_in_hse06_ev": null, "below_conduction_edge_in_hse06_ev": null, "above_valence_edge_by_site_in_hse06_ev": [null, 1.69, 1.55, 2.18, 2.48, 2.18], "above_valence_edge_where_all_carriers_are_on_or_beside_the_defect_in_hse06_ev": null, "above_valence_edge_in_r2scan_ev": null, "notes_on_hse06": ["At 3 of the 6 sites a carrier lies mainly on the film's atoms beyond the defect's first neighbours at charge +1, in a trap that the film has anyway or that the defect made.", "At 1 of the 6 sites there is no value, as at charge +1 two holes may do better in the bond that they make in the cell with nothing added, which the search didn't settle.", "At 1 of the 6 sites a carrier lies mainly on the film's atoms beyond the defect's first neighbours at charge −1, in a trap that the film has anyway or that the defect made."]}, {"charges": "0/−2", "above_valence_edge_in_hse06_ev": null, "below_conduction_edge_in_hse06_ev": null, "above_valence_edge_by_site_in_hse06_ev": [null, null, 1.69, null, 2.17, null], "above_valence_edge_in_r2scan_ev": null, "notes_on_hse06": ["At 4 of the 6 sites there is no value, as at charge 0 two holes may do better in the bond that they make in the cell with nothing added, which the search didn't settle."]}, {"charges": "+1/−2", "above_valence_edge_in_hse06_ev": null, "below_conduction_edge_in_hse06_ev": null, "above_valence_edge_by_site_in_hse06_ev": [null, 1.56, 1.43, 1.92, 2.16, 1.96], "above_valence_edge_where_all_carriers_are_on_or_beside_the_defect_in_hse06_ev": null, "above_valence_edge_in_r2scan_ev": null, "notes_on_hse06": ["At 3 of the 6 sites a carrier lies mainly on the film's atoms beyond the defect's first neighbours at charge +1, in a trap that the film has anyway or that the defect made.", "At 1 of the 6 sites there is no value, as at charge +1 two holes may do better in the bond that they make in the cell with nothing added, which the search didn't settle."]}], "vertical_levels": [{"from_charge": "+1", "to_charge": "0", "above_valence_edge_in_hse06_ev": null, "below_conduction_edge_in_hse06_ev": null, "above_valence_edge_by_site_in_hse06_ev": [null, null, 3.3, 4.49, null, null], "notes_on_hse06": ["At 4 of the 6 sites there is no value, as a carrier lay away from the defect, the orbital nearest the gap wasn't the defect's, the changed state wasn't found on it, a calculation failed, or a relaxed state is in doubt. Any mean leaves such sites out."]}, {"from_charge": "0", "to_charge": "+1", "above_valence_edge_in_hse06_ev": null, "below_conduction_edge_in_hse06_ev": null, "above_valence_edge_by_site_in_hse06_ev": [null, null, null, null, 0.22, null], "notes_on_hse06": ["At 5 of the 6 sites there is no value, as a carrier lay away from the defect, the orbital nearest the gap wasn't the defect's, the changed state wasn't found on it, a calculation failed, or a relaxed state is in doubt. Any mean leaves such sites out."]}, {"from_charge": "−1", "to_charge": "0", "above_valence_edge_in_hse06_ev": {"mean": 0.45, "standard_deviation": 0.22, "sites": 5}, "below_conduction_edge_in_hse06_ev": {"mean": 4.46, "standard_deviation": 0.28, "sites": 5}, "above_valence_edge_by_site_in_hse06_ev": [0.59, 0.67, null, 0.28, 0.56, 0.14], "notes_on_hse06": ["At 1 of the 6 sites there is no value, as a carrier lay away from the defect, the orbital nearest the gap wasn't the defect's, the changed state wasn't found on it, a calculation failed, or a relaxed state is in doubt. Any mean leaves such sites out."]}, {"from_charge": "−1", "to_charge": "−2", "above_valence_edge_in_hse06_ev": {"mean": 3.07, "standard_deviation": 0.79, "sites": 5}, "below_conduction_edge_in_hse06_ev": {"mean": 1.83, "standard_deviation": 0.78, "sites": 5}, "above_valence_edge_by_site_in_hse06_ev": [2.39, 2.3, null, 2.97, 4.17, 3.53], "notes_on_hse06": ["At 1 of the 6 sites there is no value, as a carrier lay away from the defect, the orbital nearest the gap wasn't the defect's, the changed state wasn't found on it, or a calculation failed. Any mean leaves such sites out."]}, {"from_charge": "−2", "to_charge": "−1", "above_valence_edge_in_hse06_ev": {"mean": 0.39, "standard_deviation": 0.13, "sites": 4}, "below_conduction_edge_in_hse06_ev": {"mean": 4.5, "standard_deviation": 0.13, "sites": 4}, "above_valence_edge_by_site_in_hse06_ev": [0.39, 0.51, 0.21, 0.44, null, null], "notes_on_hse06": ["At 2 of the 6 sites there is no value, as a carrier lay away from the defect, the orbital nearest the gap wasn't the defect's, the changed state wasn't found on it, or a calculation failed. Any mean leaves such sites out."]}, {"from_charge": "−3", "to_charge": "−2", "above_valence_edge_in_hse06_ev": {"mean": 3.3, "standard_deviation": 0.3, "sites": 3}, "below_conduction_edge_in_hse06_ev": {"mean": 1.54, "standard_deviation": 0.27, "sites": 3}, "above_valence_edge_by_site_in_hse06_ev": [3.59, null, 2.99, null, null, 3.31], "notes_on_hse06": ["At 3 of the 6 sites there is no value, as a carrier lay away from the defect, the orbital nearest the gap wasn't the defect's, the changed state wasn't found on it, or a calculation failed. Any mean leaves such sites out."]}], "u_by_charge_in_hse06_ev": {"−2": {"mean": 3.81, "sites": 1}}, "states_in_hse06": [{"charge": "+1", "sites_by_where_its_carriers_lie": null, "sites_where_it_is_the_lowest_of_the_charges_tried_somewhere_in_the_gap": 2, "sites_where_the_lowest_charge_is_unknown_as_one_has_no_energy": 4, "sites_by_unpaired_electrons": null, "sites_by_element_with_most_spin": null, "sites_with_a_new_bond_between_anions": null, "spin_on_the_added_Bi_where_the_state_has_unpaired_electrons": null, "bonds_of_the_added_Bi": null, "formation_energy_in_r2scan_ev": null}, {"charge": "0", "sites_where_it_is_the_lowest_of_the_charges_tried_somewhere_in_the_gap": 2, "sites_where_the_lowest_charge_is_unknown_as_one_has_no_energy": 4, "sites_by_unpaired_electrons": null, "sites_with_a_new_bond_between_anions": null, "bonds_of_the_added_Bi": null, "formation_energy_in_r2scan_ev": null}, {"charge": "−1", "sites_by_where_its_carriers_lie": {"on or beside the defect": 5, "some trapped elsewhere in the film": 1}, "sites_where_it_is_the_lowest_of_the_charges_tried_somewhere_in_the_gap": 0, "sites_where_the_lowest_charge_is_unknown_as_one_has_no_energy": 4, "sites_by_unpaired_electrons": {"1": 6}, "sites_by_element_with_most_spin": {"O": 4, "Bi": 2}, "the_guests_spin_and_bonds_are_of": "the 5 of these sites with no carrier elsewhere", "spin_on_the_added_Bi_where_the_state_has_unpaired_electrons": {"mean": 0.1, "standard_deviation": 0.11, "sites": 5}, "bonds_of_the_added_Bi": {"O": {"mean_number": 5.6, "mean_length_angstrom": 2.28}}, "formation_energy_in_r2scan_ev": {"mean": 9.59, "standard_deviation": 0.18, "sites": 6}}, {"charge": "−2", "sites_by_where_its_carriers_lie": {"on or beside the defect": 6}, "sites_where_it_is_the_lowest_of_the_charges_tried_somewhere_in_the_gap": 2, "sites_where_the_lowest_charge_is_unknown_as_one_has_no_energy": 4, "sites_by_unpaired_electrons": {"0": 6}, "bonds_of_the_added_Bi": {"O": {"mean_number": 4.7, "mean_length_angstrom": 2.26}}, "formation_energy_in_r2scan_ev": {"mean": 10.26, "standard_deviation": 0.16, "sites": 6}}, {"charge": "−3", "sites_by_where_its_carriers_lie": {"on or beside the defect": 4, "some trapped elsewhere in the film": 2}, "sites_where_it_is_the_lowest_of_the_charges_tried_somewhere_in_the_gap": 0, "sites_where_the_lowest_charge_is_unknown_as_one_has_no_energy": 4, "sites_by_unpaired_electrons": {"1": 6}, "sites_by_element_with_most_spin": {"Bi": 3, "Ta": 3}, "the_guests_spin_and_bonds_are_of": "the 4 of these sites with no carrier elsewhere", "spin_on_the_added_Bi_where_the_state_has_unpaired_electrons": {"mean": 0.49, "standard_deviation": 0.19, "sites": 4}, "bonds_of_the_added_Bi": {"O": {"mean_number": 3.0, "mean_length_angstrom": 2.25}}, "formation_energy_in_r2scan_ev": {"mean": 14.24, "standard_deviation": 0.29, "sites": 6}}], "film": {"cells": 6, "atoms_in_a_cell": {"O": 75, "Ta": 30}, "atoms_of_all_its_cells_by_number_of_bonds_in_r2scan": {"O": {"2": 305, "3": 144, "4": 1}, "Ta": {"4": 2, "5": 50, "6": 109, "7": 18, "8": 1}}, "density_in_r2scan_rvv10_g_per_cm3": 7.66, "static_dielectric_constant_in_r2scan": 22.49, "electronic_dielectric_constant_in_r2scan": 4.44, "gap_in_hse06_ev": 4.88, "gap_in_r2scan_ev": 3.78, "cells_found_to_trap_one_hole_stably_with_nothing_added_in_hse06": "6 of 6", "level_of_that_hole_above_valence_edge_in_hse06_ev": {"mean": 1.01, "standard_deviation": 0.08, "sites": 6}, "cells_found_to_trap_one_electron_stably_with_nothing_added_in_hse06": "6 of 6", "level_of_that_electron_above_valence_edge_in_hse06_ev": {"mean": 4.6, "standard_deviation": 0.14, "sites": 6}}, "run_times": ["a batch of r²SCAN relaxations in our DFT code, 214 runs (105 atoms): 13 to 1,125 s each on 16 vCPUs (AMD EPYC, Intel Xeon).", "a batch of HSE06 relaxations in our DFT code, 46 runs (105 atoms): 47 to 1,241 s each on 16 vCPUs (AMD EPYC).", "a batch of HSE06 single points in our DFT code, 6 runs (105 atoms): 193 to 462 s each on 16 vCPUs (AMD EPYC, Intel Xeon).", "a further r²SCAN relaxation in our DFT code, 6 runs (105 atoms): 44 to 306 s each on 8 vCPUs (Intel Xeon).", "a further HSE06 relaxation in our DFT code, 2 runs (105 atoms): 173 to 178 s each on 16 vCPUs (Intel Xeon).", "a further HSE06 relaxation in our DFT code, 4 runs: 152 to 326 s each on 8 vCPUs (Intel Xeon).", "a further HSE06 single point in our DFT code, 2 runs (105 atoms): 154 to 166 s each on 8 vCPUs (Intel Xeon)."]}